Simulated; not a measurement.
{"formula": "CoS2", "space_group": "Pa-3", "property": "the elastic constants, and the bulk, shear and Young's moduli", "method": {"name": "small strains, starting from the crystal as relaxed in BLYP", "program": "our DFT code", "run_in": "BLYP", "as_run": ["Our DFT code strained the relaxed crystal, in BLYP."], "in_general": "The cell is strained slightly along each independent direction, its atoms are relaxed, and the elastic constants are read from the stresses, in the ground state's own method and magnetic order. The moduli are Hill's means for a dense polycrystal at 0 K. They say how a perfect crystal gives at first, and nothing of when it yields or breaks. Our DFT code, VASP or ABINIT gives the forces and stresses, and our own scripts fit the constants to them. Outside our DFT code they also relax the atoms, and they correct VASP's stress for its cutoff.", "caveats": ["The ground state's runs didn't search the filling of the open d or f shell, so a state of lower energy, perhaps with a gap, may have been missed."]}, "notes": ["Our DFT code strained the relaxed crystal, in BLYP."], "structure": {"cell": {"a": 5.661}, "sites": [["Co", "4a", 0, 0, 0], ["S", "8c", 0.3896, 0.3896, 0.3896]], "relaxed_in": "BLYP", "starting_structure": "a measured one from the Crystallography Open Database"}, "values": {"bulk_modulus_in_GPa": 97, "shear_modulus_in_GPa": 52, "Young's_modulus_in_GPa": 131}, "notes_on_the_results": {"notes": ["Elastic constants in GPa (atoms relaxed under strains of about 2%): C₁₁ = 151, C₁₂ = 70.0, C₄₄ = 60.8.", "A polycrystal, by Hill's mean: bulk modulus 96.9 GPa, shear modulus 51.6 GPa, Young's modulus 131 GPa, Poisson's ratio 0.27."]}, "run_times": {"this_calculation": ["Our DFT code, BLYP relaxation in a fixed cell for the elastic constants, 3 runs (12 atoms, 12×12×12 k-mesh, spin-polarised): from 27 s (1 step) to 17 min (3 steps) on 16 vCPUs, summing to 23 min."]}}